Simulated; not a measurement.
{"formula": "CsSrInBr6", "space_group": "P312", "property": "refractive index and optical absorption", "method": {"name": "r²SCAN+rVV10 by independent particles, moved to HSE06's gap, without excitons, local fields, phonons or spin–orbit coupling", "program": "dft", "known_error": "In our tests on 54 crystals with direct gaps over 1.2 eV, it missed the refractive index measured below the gap by 3% on average, while Abbe numbers were about a quarter too high, and absorption near the edge was often only half the measured."}, "notes": ["The onsets rest on HSE06's gap, which is too narrow in such halides, and leave out excitons, which lower a real edge and so take back part of that error. In our tests on five, that gap lay from 1.5 eV under the measured edge of absorption to 0.3 above it.", "The remaining notes are on the crystal's structure and ground state.", "The gap of a halide in r²SCAN+rVV10 is typically 25 to 35% too narrow, by our tests."], "caution": "Some of these results are doubtful; see the notes after them.", "structure": {"cell": {"a": 7.486, "c": 7.654}, "sites": [["Cs", "1a", 0, 0, 0], ["Sr", "1d", "1/3", "2/3", 0.5], ["In", "1f", "2/3", "1/3", 0.5], ["Br", "6l", 0.3862, 0.0343, 0.7088]], "relaxed_in": "r²SCAN+rVV10", "starting_structure": "a calculated one from the Alexandria database"}, "values": {"refractive_index_at_long_wavelengths": 1.71, "electronic_permittivity": 2.94, "refractive_index_at_589_nm": 1.75, "refractive_index_at_589_nm_by_polarisation": {"across c": 1.76, "along c": 1.74}, "birefringence_at_long_wavelengths": 0.011, "birefringence_at_589_nm": 0.013, "abbe_number": 27, "onset_of_direct_absorption_at_1_per_μm_eV": 4.28, "onset_above_band_gap_eV": 0.19, "onset_of_direct_absorption_at_10_per_μm_eV": 4.48, "direct_absorption_at_589_nm_per_μm": 0, "efficiency_of_an_ideal_solar_cell_0.5_μm_thick_by_direct_absorption_percent": 0.0}, "ground_state": {"method": "r²SCAN+rVV10", "program": "dft", "energy_above_hull_meV_per_atom": 74, "magnetic_order": "none"}, "notes_on_the_results": {"notes": ["Every transition is moved up by 0.71 eV, which makes the least direct gap 4.15 eV, as in HSE06. The band gap in HSE06 is 4.09 eV, and without phonons nothing is absorbed between the two.", "The transition across r²SCAN+rVV10's least direct gap, at Γ, is weak: its Kane energy 2|p|²/m is 0.38 eV, as a mean over polarisations (0.57 across c and 0.00 along c). That is summed over the 2 transitions within about 0.03 eV of the lowest. The first transition at that point whose mean Kane energy is 1 eV or more lies 0.16 eV higher.", "The polarisations' onsets lie close together: their spread, from where one reaches 1 per μm to where all do, is 0.02 eV.", "Up to 11 eV, the mean ε₂, smoothed by 0.1 eV, has peaks of 1.4 at 4.7 eV, 5.4 at 6.6 eV and 5.5 at 8.0 eV.", "Spin–orbit coupling, which is left out, narrows the least direct gap by 0.15 eV, and may move the onsets by as much."]}, "run_times": {"this_property": ["HSE06 single point with band energies (9 atoms, 3×3×3 k-mesh, bands at 5 k-points): 24 s on 16 vCPUs (Intel Xeon).", "r²SCAN+rVV10 single point with independent-particle optics (9 atoms, 4×4×4 k-mesh, 104 bands, k·p interpolation between the k-points): 70 s on 4 vCPUs (Intel Xeon).", "r²SCAN+rVV10 single point with independent-particle optics (9 atoms, 4×4×4 k-mesh, 1 k-point for the optics, 30 empty bands): 38 s on 4 vCPUs (Intel Xeon).", "Together these used 14 vCPU-minutes."]}}